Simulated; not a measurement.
{"formula": "Y5Cu3", "space_group": "P4/mmm", "property": "surface energy and work function", "of": {"face": "(1 0 0)", "terminations": ["Y2Cu2, with Y3Cu at 1.74 Å beneath it as cut", "Y3Cu, with Y2Cu2 at 1.74 Å beneath it as cut"]}, "method": {"name": "r²SCAN on a slab", "program": "dft", "known_error": "In our r²SCAN tests, work functions were 0.2 eV too low on average and up to 0.7 (37 faces of 16 crystals), and five elements' mean surface energies within 21% of measurement; compounds' are untested."}, "notes": ["The surface stress is rough: in our test on one face of a metal, it went from 0.8 to 1.9 N/m with the mesh and the thickness.", "The cut breaks 21.6 Y–Cu (2.97 to 3.01 Å), 16.2 Y–Y (3.48 to 3.81 Å) and 5.4 Cu–Cu (3.48 Å) bonds per nm², for the two new faces together.", "The slab's two sides differ, so its energy and stress are their means, and any pair of numbers is in the order of the terminations.", "The slab is bare and stoichiometric. A learned potential (PET-OMat) chose its cut and starting positions, from which r²SCAN relaxed it, with its middle held. A reconstruction may have been missed, and no other thickness was tried."], "values": {"mean_surface_energy_J_per_m2": 1.34, "work_function_eV": [3.5, 3.35], "mean_tensile_surface_stress_averaged_over_directions_N_per_m": 0.7, "outer_atoms_move_out_from_slab_middle_A": [{"Y": -0.11, "Cu": -0.28}, {"Y": -0.13, "Cu": -0.25}]}, "structure": {"cell": {"a": 3.475, "c": 16.015}, "sites": [["Y", "1a", 0, 0, 0], ["Y", "2g", 0, 0, 0.213], ["Y", "2h", 0.5, 0.5, 0.3948], ["Cu", "1b", 0, 0, 0.5], ["Cu", "2h", 0.5, 0.5, 0.1086]], "relaxed_in": "r²SCAN", "starting_structure": "a calculated one from the Alexandria database", "slab": {"atoms": 24, "thickness_A": 10.4, "surface_cell": {"a": 3.48, "b": 16.01, "gamma": 90.0}}}, "ground_state": {"method": "r²SCAN", "program": "dft", "energy_above_hull_meV_per_atom": 39, "magnetic_order": "none"}, "notes_on_the_results": {"notes": ["Another cut of this face gives 1.37 J/m², as the mean of its two sides.", "Another cut of this face gives 1.41 J/m²."]}, "run_times": {"this_property": ["The learned potential PET-OMat, first guess at the structure, which DFT may not use (8 atoms): 12 s on 4 vCPUs (AMD EPYC).", "The learned potential PET-OMat, screening and relaxations of candidate slabs, 3 runs (at most 112 atoms): from 39 s (1 face) to 3.9 min (15 faces) on 16 vCPUs (AMD EPYC), summing to 5.2 min.", "r²SCAN relaxation in a fixed cell (8 atoms, 121 k-points, cell with vacuum, 3 steps): 31 s on 4 vCPUs (Intel Xeon).", "r²SCAN relaxation in a fixed cell, 6 runs (cell with vacuum): from 30 s (24 atoms, 33 k-points, 4 steps) to 4.2 min (48 atoms, 22 k-points, 7 steps) on 16 vCPUs, summing to 9.2 min.", "r²SCAN single point, 2 runs (8 atoms): 49 s (256 k-points, cell with vacuum) and 73 s (1,216 k-points) on 4 vCPUs (Intel Xeon).", "r²SCAN single point, 9 runs: from 9 s (8 atoms, 1,280 k-points) to 77 s (48 atoms, 32 k-points, cell with vacuum) on 16 vCPUs (AMD EPYC), summing to 6.2 min.", "Together these used 5.7 vCPU-hours.", "These runs were for 7 cuts of its faces together."]}}